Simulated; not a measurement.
{"formula": "NiPd5Zn4", "space_group": "P4/mmm", "property": "magnetic moments under pressure", "method": {"name": "r²SCAN, from cells of slightly less and more volume with the shape and atoms relaxed, at 0 K", "program": "dft", "known_error": "In our tests of r²SCAN on three strongly magnetic metals, the net moment's fall with pressure was within 12% of the measured one in two of them, but three times too small in YFe₂, and in 29 crystals whose d ln m/d ln V was 1 or more, another meta-GGA found no magnetic order in half, and typically differed by a factor of two in the rest."}, "notes": ["The remaining notes are on the crystal's structure and ground state.", "r²SCAN can give a metal moments that are too large, or that the real one lacks, and can choose the wrong order."], "caution": "Some of these results are doubtful; see the notes after them.", "values": {"log_moment_slope_with_log_volume": 1.14, "hydrostatic_bulk_modulus_GPa": 163}, "structure": {"cell": {"a": 2.907, "c": 16.237}, "sites": [["Ni", "1a", 0, 0, 0], ["Pd", "1d", 0.5, 0.5, 0.5], ["Pd", "2h", 0.5, 0.5, 0.0963], ["Pd", "2h", 0.5, 0.5, 0.2966], ["Zn", "2g", 0, 0, 0.1944], ["Zn", "2g", 0, 0, 0.3981]], "relaxed_in": "r²SCAN", "starting_structure": "a calculated one from the Alexandria database"}, "ground_state": {"method": "r²SCAN", "program": "dft", "energy_above_hull_meV_per_atom": 36, "magnetic_order": "antiferromagnetic"}, "notes_on_the_results": {"notes": ["With 2% less and more volume (steps of 0.02 in ln V), and the shape and atoms relaxed, in the same magnetic order, the pressure changes by +3.44 and −3.09 GPa, which is a bulk modulus of 163 GPa. Each 1% of volume changes a by 0.22% and c by 0.56%.", "The integral of the spin density's size, which is 0.12 μB per atom, changes by −2.26% when squeezed and by +2.30% when stretched, so d ln m/d ln V is 1.14.", "Its elastic constants didn't settle whether the structure is mechanically stable, and these results are for it with its symmetry kept."]}, "run_times": {"this_property": ["r²SCAN relaxation in a fixed cell, 5 runs (20 atoms, 324 k-points, spin-polarised): from 45 s (1 step) to 95 s (3 steps) on 16 vCPUs (Intel Xeon), summing to 5.6 min."]}}